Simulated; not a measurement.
{"material": "amorphous Ni₄₁Cu₂₄Al₂₃P₁₂", "nominal_atomic_percent": {"Al": 23.0, "Cu": 24.0, "Ni": 41.0, "P": 12.0}, "how_its_cells_were_made": "The learned potential PET-MAD-S 1.6 cooled 6 melts of about 100 atoms (starting temperature 1500 to 1900 K) at 17 to 21 K/ps, with its pressure corrected to DFT's, to 45% of their starting temperature, and then to 300 K in a few ps. VASP, in r²SCAN at one k-point, without spin, then relaxed each glass's atoms and volume at 0 K. So fast a quench leaves more disorder than a real glass has, and the composition may really crystallise or unmix.", "cell": "Number 6 of 6. One cell's values scatter about the glass's.", "atoms_in_the_cell": {"Al": 23, "Cu": 25, "Ni": 42, "P": 12}, "structure": {"method": "A learned potential's quench, relaxed in r²SCAN by VASP.", "cubic_cell_side_angstrom": 10.674, "positions_angstrom": {"Al": [[0.93, 4.66, 9.55], [8.63, 0.41, 6.57], [3.37, 7.79, 0.36], [4.23, 3.25, 5.78], [2.88, 8.92, 4.01], [6.79, 5.87, 9.61], [0.81, 7.19, 4.52], [2.03, 2.95, 1.3], [0.6, 0.16, 0.75], [9.01, 3.21, 6.21], [4.35, 1.46, 1.73], [0.99, 4.59, 3.19], [7.08, 6.91, 2.48], [2.46, 2.2, 9.33], [4.48, 0.69, 4.74], [7.69, 6.11, 6.72], [3.57, 6.89, 6.83], [9.28, 9.06, 9.98], [5.97, 8.96, 4.6], [1.87, 0.03, 7.86], [6.43, 2.01, 7.55], [6.24, 10.59, 0.39], [8.66, 2.34, 9.15]], "Cu": [[1.21, 9.01, 9.76], [5.74, 7.97, 7.31], [8.36, 7.01, 0.48], [7.97, 8.73, 6.89], [9.84, 7.42, 6.31], [4.53, 3.22, 8.36], [6.9, 8.5, 9.36], [4.21, 9.63, 2.0], [7.84, 9.28, 1.77], [10.33, 9.45, 7.59], [2.99, 10.5, 0.03], [8.8, 0.66, 0.47], [6.88, 1.53, 5.06], [0.21, 2.74, 8.21], [10.36, 0.54, 9.13], [5.39, 5.3, 7.43], [8.97, 4.73, 9.95], [4.78, 7.44, 2.89], [2.22, 0.4, 2.61], [7.75, 0.05, 8.84], [1.77, 8.61, 6.45], [5.85, 8.09, 0.77], [6.59, 3.95, 5.64], [4.08, 9.33, 6.19], [6.43, 3.32, 10.03]], "Ni": [[0.45, 3.03, 4.88], [2.34, 5.44, 0.71], [4.76, 1.3, 9.86], [10.04, 10.54, 2.78], [7.99, 7.42, 4.65], [2.66, 2.34, 3.96], [5.89, 5.09, 3.45], [9.57, 6.39, 2.87], [5.1, 5.73, 0.85], [2.36, 4.73, 5.08], [3.54, 9.05, 8.63], [6.08, 0.15, 2.96], [10.08, 5.29, 5.13], [7.55, 4.7, 1.43], [10.16, 8.49, 1.44], [3.56, 4.31, 2.71], [2.23, 2.38, 6.78], [2.29, 6.79, 9.01], [1.24, 6.26, 6.73], [0.01, 6.72, 10.35], [8.77, 7.05, 8.68], [2.3, 0.14, 5.45], [4.02, 3.47, 0.22], [4.09, 0.9, 7.37], [10.55, 4.69, 1.15], [8.07, 9.96, 4.49], [1.83, 8.84, 1.73], [6.27, 10.43, 6.67], [0.08, 2.51, 10.6], [9.27, 3.83, 3.28], [9.85, 5.1, 7.67], [2.5, 6.71, 2.98], [4.76, 7.04, 9.29], [10.58, 9.61, 5.1], [5.67, 6.69, 5.32], [9.27, 1.55, 4.49], [7.0, 2.11, 1.48], [0.15, 1.04, 6.48], [5.3, 2.65, 3.64], [0.19, 2.17, 2.43], [2.82, 4.67, 7.65], [7.54, 4.09, 7.98]], "P": [[0.79, 6.76, 1.69], [8.07, 0.87, 2.88], [0.72, 0.95, 4.28], [3.74, 5.19, 9.59], [0.25, 7.33, 8.32], [4.0, 5.83, 4.31], [9.05, 3.07, 1.21], [5.36, 10.21, 8.67], [5.56, 3.77, 1.75], [0.86, 4.16, 6.64], [7.96, 5.26, 4.2], [9.52, 8.54, 3.55]]}}, "density": {"method": "The volume that VASP's r²SCAN gave after the learned potential's quench.", "known_error": "Against 31 measured amorphous metals it was 3% high on average, and its root-mean-square error in a change was 9%.", "g_per_cm3": 6.89}, "resistivity": {"method": "Calculated by the Kubo–Greenwood formula, in r²SCAN without spin, by our plane-wave PAW DFT code, at 500 eV on a shifted 3×3×3 mesh. The formula's delta function is broadened to a half-width of 0.1 eV at 1/e of its height. The conductivity is averaged over the axes. The structure is VASP's relaxed one, with no thermal motion, so the temperature enters only by the Fermi function. Spin–orbit coupling, localisation beyond the cell, and a real sample's impurities, voids and surfaces are left out.", "known_error": "It narrowly missed our bar on 93 measured amorphous metals with under 40% of Mn, Fe and Co. It was about 10% low on average, and the root-mean-square error of the logarithm was 26% (32% among films), against 53% for one constant. By a split made afterwards, the 71 that are based on transition metals give 21% against 28%, with 83% of clearly different pairs in the right order, where our bar is 85%. All ten that measure over 300 µΩ cm came out at 0.4 to 0.7 of that. Only one of the 93 held nitrogen, and none was a boride or phosphide of an early transition metal.", "at_300_k_microohm_cm": 134.0, "at_other_broadenings_microohm_cm": {"0.05 eV": 141.0, "0.2 eV": 130.0, "0.4 eV": 138.0}, "notes_on_the_results": {"cautions": ["Among the checked alloys that were calculated at 100 to 200 µΩ cm, one constant did as well as this method (22%), so a small difference from another such alloy may not be real."]}}, "density_of_states": {"method": "Our sums over the same levels, in r²SCAN without spin, by our plane-wave PAW DFT code, each broadened by exp(−x²/s²) with s = 0.15 eV, and counting both spins.", "known_error": "It wasn't checked against measurements. A measured Sommerfeld coefficient is larger than the bare one, by the electrons' coupling to vibrations and spins.", "at_the_fermi_level_per_ev_and_atom": 0.38}, "run_times": ["r²SCAN ground state and Kubo–Greenwood sums in our DFT code (102 atoms): 230 s on 16 vCPUs (AMD EPYC)."]}